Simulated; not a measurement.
{"formula": "AlPO4", "space_group": "I-4", "property": "pair of antisites", "of": {"defect": "O and P on each other's sites", "ends_as": "another defect, in which an exchanged atom lies far from the site that it was given", "charge": 0}, "method": {"name": "r²SCAN supercell, relaxed in a fixed cell", "program": "dft", "known_error": "It wasn't checked against measurement; in our tests larger cells changed it by up to 0.52 eV, and may change it by more where the two atoms aren't neighbours or leave their sites."}, "notes": ["Two nearby atoms of unlike elements, from among O and P, were exchanged in a supercell of 90 atoms that repeats every 11.2 Å, and all atoms were relaxed in the fixed cell.", "Only the neutral defect was calculated, though in a crystal with a gap a charged one may cost less.", "The remaining notes are on the crystal's structure and ground state.", "A real form can lie above another if it is made at high pressure or temperature. DFT can also misrank two forms, as r²SCAN puts rutile above anatase, and hcp Co above bcc.", "The gap in r²SCAN is typically 20 to 30% too narrow, by our tests."], "caution": "Some of these results are doubtful; see the notes after them.", "values": {"energy_to_exchange_two_nearby_atoms_eV": 13.05}, "structure": {"cell": {"a": 5.003, "c": 7.388}, "sites": [["Al", "2a", 0, 0, 0], ["P", "2c", 0, 0.5, 0.25], ["O", "8g", 0.0995, 0.2696, 0.1323]], "relaxed_in": "r²SCAN", "starting_structure": "a calculated one from the Materials Project"}, "ground_state": {"method": "r²SCAN", "program": "dft", "energy_above_hull_meV_per_atom": 7, "magnetic_order": "none"}, "notes_on_the_results": {"notes": ["The pair is O–P (1.53 Å), whose exchange takes 13.05 eV.", "The exchanged P ends 1.0 Å and the exchanged O ends 1.0 Å from the site that it was given, so the energy is that of what the swap turns into, and not of a plain pair of antisites. The distances that shorten by 0.4 Å or more, to under 3.6 Å, are 1 O–P from 2.51 to 1.59 Å, 1 Al–P from 3.82 to 2.90 Å, 1 Al–O from 3.11 to 2.52 Å, 2 Al–O from 3.82 to 3.28 Å, 1 O–P from 3.81 to 3.06 Å, 1 O–P from 3.72 to 3.26 Å and 10 more, which may include new bonds. In all, 3 O and 1 P move by 0.6 to 1.0 Å.", "The crystal's gap in r²SCAN is 6.49 eV, and the swap leaves 2.0 electrons in it, about 0.6 eV above the valence band, and 2.0 electrons in it, about 2.6 eV above the valence band, and 2.0 empty states in it, about 4.5 eV above the valence band. Further empty levels lie down to about 0.2 eV under the conduction band.", "A learned potential (PET-OMat) finds the crystal itself ready to distort, which may be its own error, so DFT started from the undistorted crystal. Other minima weren't looked for, and one may be lower. The relaxation kept any symmetry that the pair has, which may be all that stops its atoms from going back.", "The remaining notes are on the crystal's structure and ground state.", "The crystal lies 7 meV per atom above another structure of this formula, a measured one (COD 9010367) in space group P3_121."]}, "run_times": {"this_property": ["The learned potential PET-OMat, relaxations of a supercell with an antisite pair (90 atoms, 1 defect position): 1.8 min on 16 vCPUs (AMD EPYC).", "r²SCAN relaxation in a fixed cell, 2 runs (90 atoms, 9 k-points): 41 s (6 steps) and 2.4 min (29 steps) on 16 vCPUs (AMD EPYC).", "r²SCAN single point, 4 runs (90 atoms): from 34 s (16 k-points) to 47 s (9 k-points, spin-polarised) on 16 vCPUs (AMD EPYC), summing to 2.6 min.", "r²SCAN single point, 2 runs (6 atoms): 5 s (135 k-points) and 6 s (240 k-points) on 4 vCPUs (AMD EPYC).", "Together these used 2.0 vCPU-hours.", "Its runs, timed or not, include those on the perfect crystal."]}}